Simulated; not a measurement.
{"formula": "CuMg7O8", "space_group": "P4/mmm", "property": "surface energy and work function", "of": {"face": "(0 0 1)", "terminations": ["CuMgO2, with Mg2O2 at 2.09 Å beneath it as cut", "Mg2O2, with Mg2O2 at 2.10 Å and Mg2O2 at 4.21 Å beneath it as cut"]}, "method": {"name": "r²SCAN on a slab", "program": "dft", "known_error": "In our r²SCAN tests on four faces of Fe and Ni, work functions were 0.25 to 1.0 eV too low, and Fe's mean surface energy matched measurement; other magnets' are untested."}, "notes": ["The slab was started in the crystal's magnetic order, and no other was tried at the face.", "The surface stress is rough: in our test on one face of a metal, it went from 0.8 to 1.9 N/m with the mesh and the thickness.", "The moments are sizes, for each element's outermost atoms, however deep those lie. Each is within a sphere whose radius is about 0.4 of its atom's shortest bond, so a change in that bond at the face changes the value by that alone.", "The cut breaks 16.9 Mg–O (2.08 to 2.09 Å) and 5.6 Cu–O (2.10 Å) bonds per nm², for the two new faces together.", "The slab's two sides differ, so its energy and stress are their means, and any pair of numbers is in the order of the terminations.", "The slab is bare and stoichiometric. A learned potential (PET-OMat) chose its cut and starting positions, from which r²SCAN relaxed it, with its middle held. A reconstruction may have been missed, and no other thickness was tried.", "The remaining notes are on the crystal's structure and ground state.", "Without a U, r²SCAN can turn an insulating oxide or halide with moments into a metal.", "r²SCAN can give a metal moments that are too large, or that the real one lacks, and can choose the wrong order."], "caution": "The crystal's structure or ground state is in some doubt; see the notes after the results.", "structure": {"cell": {"a": 4.211, "c": 8.382}, "sites": [["Cu", "1a", 0, 0, 0], ["Mg", "1b", 0, 0, 0.5], ["Mg", "1c", 0.5, 0.5, 0], ["Mg", "1d", 0.5, 0.5, 0.5], ["Mg", "4i", 0, 0.5, 0.248], ["O", "2e", 0, 0.5, 0.5], ["O", "2f", 0, 0.5, 0], ["O", "2g", 0, 0, 0.2507], ["O", "2h", 0.5, 0.5, 0.2492]], "relaxed_in": "r²SCAN", "starting_structure": "a calculated one, made by putting other elements into a structure from the Materials Project or the Crystallography Open Database and relaxing it with the learned potential PET-OMat", "slab": {"atoms": 32, "thickness_A": 16.8, "surface_cell": {"a": 4.21, "b": 4.21, "gamma": 90.0}}}, "values": {"mean_surface_energy_J_per_m2": 1.0, "work_function_eV": [4.57, 3.3], "mean_tensile_surface_stress_averaged_over_directions_N_per_m": 4.8, "outer_atoms_move_out_from_slab_middle_A": [{"Cu": 0.1, "Mg": 0.02, "O": 0.06}, {"O": 0.03, "Mg": -0.03}], "moment_within_spheres_of_topmost_atoms_μB": [{"Cu": 0.41}, {"Cu": 0.66}], "their_moment_within_spheres_in_the_crystal_μB": [{"Cu": 0.65}, {"Cu": 0.65}]}, "ground_state": {"method": "r²SCAN", "program": "dft", "energy_above_hull_meV_per_atom": 22, "magnetic_order": "ferromagnetic", "kind_of_order_is_decided_in_this_method": false}, "notes_on_the_results": {"notes": ["The remaining notes are on the crystal's structure and ground state.", "The magnetic order is undecided, since the lowest states are too close to rank with confidence.", "The Cu ions lie on a symmetry axis and, by a rough count from the net moment, may have their d level partly filled, and no run started from a Jahn–Teller distortion that alternates from ion to ion. So r²SCAN could have missed a gap that needs such a distortion, or an order of the orbitals or charges.", "The ground state's Fermi level lies about 1.2 eV below a gap of about 1.9 eV, with 1 hole between them for every 16 atoms."]}, "run_times": {"this_property": ["The learned potential PET-OMat, first guess at the structure, which DFT may not use (16 atoms): 9 s on 4 vCPUs (AMD EPYC).", "The learned potential PET-OMat, screening and relaxations of candidate slabs, 3 runs (at most 96 atoms): from 27 s (1 face) to 88 s (12 faces) on 16 vCPUs (Intel Xeon), summing to 2.4 min.", "r²SCAN relaxation in a fixed cell, 4 runs (spin-polarised, cell with vacuum): from 33 s (32 atoms, 81 k-points, 4 steps) to 2.6 min (48 atoms, 36 k-points, 5 steps) on 16 vCPUs (AMD EPYC), summing to 6.7 min.", "r²SCAN single point, 7 runs (spin-polarised): from 26 s (16 atoms, 1,352 k-points) to 3.7 min (48 atoms, 78 k-points, cell with vacuum) on 16 vCPUs (AMD EPYC), summing to 11 min.", "Together these used 5.3 vCPU-hours.", "These runs were for 4 cuts of its faces together."]}}